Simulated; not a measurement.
{"formula": "CsK2BSe3", "space_group": "Pmmn", "property": "band gap", "method": {"name": "HSE06, without phonons or spin–orbit coupling, but for the values that name the coupling", "program": "dft", "known_error": "In our tests on 150 semiconductors to which it gave 1 to 4 eV, HSE06 missed the measured gap by 0.3 eV on average, and was up to about 1 eV too narrow in ionic ones."}, "notes": ["Coordinates of k are in the reciprocal axes of the conventional cell."], "values": {"band_gap_eV": 3.0, "gap_type": "indirect", "valence_top_at": "zone-boundary point k = (0, 0, 0.5)", "conduction_bottom_at": "Γ", "least_direct_gap_eV": 3.34, "least_direct_gap_at": "Γ", "band_gap_with_spin_orbit_eV": 2.99}, "structure": {"origin_choice": 2, "cell": {"a": 7.699, "b": 8.194, "c": 7.698}, "sites": [["Cs", "2a", 0.25, 0.25, 0.0644], ["K", "4e", 0.25, 0.5301, 0.6114], ["B", "2b", 0.25, 0.75, 0.2035], ["Se", "2b", 0.25, 0.75, 0.9506], ["Se", "4f", 0.5292, 0.25, 0.6674]], "relaxed_in": "r²SCAN+rVV10", "starting_structure": "a calculated one, made by putting other elements into a structure from the Materials Project or the Crystallography Open Database and relaxing it with the learned potential PET-OMat"}, "ground_state": {"method": "r²SCAN+rVV10", "program": "dft", "energy_above_hull_meV_per_atom": 53, "band_gap_eV": 2.46, "magnetic_order": "none"}, "notes_on_the_results": {"notes": ["The gap with spin–orbit coupling is HSE06's, less the 0.01 eV that the coupling takes from the gap in r²SCAN on this structure."]}, "run_times": {"this_property": ["HSE06 single point with band energies (14 atoms, 3×3×3 k-mesh, bands at 8 k-points): 28 s on 16 vCPUs (Intel Xeon).", "r²SCAN single point, 2 runs (14 atoms): 15 s (3×3×3 k-mesh) and 32 s (96 k-points) on 4 vCPUs (Intel Xeon).", "r²SCAN single point with band energies (14 atoms, 3×3×3 k-mesh, bands at 54 k-points): 14 s on 16 vCPUs (Intel Xeon).", "r²SCAN single point with band energies, 2 runs (14 atoms, 3×3×3 k-mesh): 19 s (bands at 6 k-points) and 27 s (bands at 22 k-points) on 4 vCPUs (Intel Xeon).", "r²SCAN+SOC single point with band energies (14 atoms, 3×3×3 k-mesh, with a search for the band edges over many further k-points): 29 s on 16 vCPUs (Intel Xeon).", "Together these used 25 vCPU-minutes.", "Of these, the runs added for a study of the band edges with spin–orbit coupling (methods run: r²SCAN, r²SCAN+SOC) used 18 vCPU-minutes.", "A calculation may also rest on runs that weren't added for it."]}}